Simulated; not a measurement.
{"property": "hyperfine couplings of a paramagnetic defect, as ESR and ENDOR would see them", "host": "4H-SiC", "formula": "SiC", "defect": "Rh on a site of Si", "symbol": "Rh_Si", "charge": -1, "spin_S": "1", "lies_on": "the hexagonal site of Si", "method": "Every coupling is calculated by DFT, and not measured, in the plane-wave PAW program VASP 6.6.1 (a patched build), with the tensors as in Szász, Hornos, Marsman and Gali (Phys. Rev. B 88, 075202). Each is under its method's name: the screened hybrid HSE06; DD-PBE0, an unscreened hybrid with a share of 1/ε∞ = 0.151 of exact exchange (with ε∞ from r²SCAN in our DFT code); the meta-GGA r²SCAN; or the GGA PBEsol. With less exact exchange a trapped carrier tends to spread further. The cell has 160 sites, on r²SCAN's lattice from our DFT code, with the Γ point alone, a cutoff of 400 eV and the PAW files C, Rh_sv_GW and Si_GW. The starting structure and the spin came from an earlier search over sites, shapes and spins, in r²SCAN and HSE06 in our DFT code. HSE06 relaxed it at that spin, aiming at forces under 0.05 eV/Å. Each method was then made self-consistent at that one structure and spin, from HSE06's orbitals. To show the one k-point's error, which is probably smaller in the hybrids, PBEsol was also run on a 2×2×2 Monkhorst–Pack mesh. The contact term includes VASP's perturbative term for the core's polarisation at C and Rh, which VASP finds with a GGA's potential in every method. It leaves out the frozen core's polarisation at Si. No zero-field splitting is given, since this method can't give one for spins on heavier atoms or on separate anions. The calculation is scalar-relativistic, with no spin–orbit coupling, and so has no g shift and no orbital term. It has no vibrations either. Nuclear spins, moments and abundances are from EasySpin's table, after Stone (IAEA INDC(NDS)-0658 and 0650).", "lab_check": "For transition-metal guests' own nuclei, the method missed its check against 28 measured couplings: HSE06's median error in a coupling's size was 39%, with 8 within 30%. DD-PBE0's was 39%, r²SCAN's 51% and PBEsol's 48%. Even the 16 d³ and d⁵ ions of V to Fe, which have little orbital moment, were all too small in size in HSE06, by 30 to 57%. The 5 d⁷ and d⁸ ions of Co, Ni and Cu, whose orbital term is left out, were all too large, by 15 to 216%. For nuclei other than transition-metal guests' own, the method passed its check against 73 measured couplings of 45 centres: HSE06's median error in a coupling's size was 7%, with 65 within 30%. DD-PBE0's was 7%, r²SCAN's 10% and PBEsol's 19%. HSE06's median error in 16 measured quadrupole couplings' sizes was 8%, and 58 of 71 centres had the point group of their source's model. Signs weren't checked, and many of the measured values were read from abstracts or from others' tables. Another 8 measured centres have no finished calculation.", "known_error": "In tests in HSE06 on a few centres, the largest coupling of the atom with the most spin changed by up to 7% in a cell twice as large (5 centres, in SiC, AlN, Si₃N₄ and HfO₂), by up to 3% with a higher cutoff and finer grids (9 centres), and by under 1% when relaxed further (10). In the first two of those tests, weaker couplings changed by up to 11% and 6%. All of those were at the Γ point. For five more centres in smaller cells of InGaZnO₄, In₂O₃ and ZnO, three of them at a mean-value point, the higher cutoff and finer grids changed none by over 4%. In narrower gaps the spin reaches further, and the errors are larger: for Se⁺ in Si, in PBEsol, 512 sites on a mesh changed the nearest Si's coupling by about 20%, and a weaker one by over a factor of two. Each PAW file was tested on a few small radicals or free ions, against all-electron X2C in PySCF in the same functional, with the coupling's operator by our own code. Each isotope below has VASP's error in a for the worst test with s-like spin, and for the worst with pure p or d spin, whose a comes from polarisation alone, where there was such a test. Those errors are percentages of the all-electron HSE06 value, and a positive one lies on the side away from zero. With p or d spin, much of r²SCAN's and PBEsol's difference from HSE06 in a is this error in the core's treatment, so b and the atoms' spins compare the functionals more fairly. The field gradients weren't tested in that way. Quadrupole couplings of B, Zn, Ga, Ge and In may be somewhat off. Searching 47 defects again, with three times the random moves, found a state that was over 0.1 eV lower at 5 of their 154 stable charges (3%), all in oxides.", "definitions": "Couplings are for H = S·A·I, with the state's whole spin S, and include the sign of the isotope's magnetic moment. The isotropic part a is the contact term. The axial part b is half of the dipolar principal value of largest size, so an axial tensor has a + 2b along its axis and a − b across it. At g = 2, 28.0 MHz splits a line by 1 mT. Vzz is the electric field gradient's principal value of largest size, and η is |Vxx − Vyy|/|Vzz|. In the methods other than HSE06, b and Vzz are from the principal values whose axes lie nearest to HSE06's. An atom's spin is the net spin, in electrons, of all the space that is nearer to it than to any other atom, so a vacancy's is shared among its neighbours. The parts by angular momentum are those within its PAW sphere, which misses much of a diffuse orbital and can take in some of a neighbour's. Places are in Å from the defect's middle. They and the axes are in the Cartesian frame of the primitive cell below. A small v is a vacancy.", "notes": ["Another state, with S = 0, was relaxed too, and in HSE06 lies 0.07 eV above this one, which is too close to tell which is the ground state.", "Spin lies in the d shell of Rh. Except in high-spin d⁵ and octahedral d³, the missing orbital term can change its couplings by up to a factor of three, or even their sign."], "structure_in_HSE06": {"in_words": "One Rh lies on a 4-fold site of Si, with 4 C at 2.01 to 2.08 Å.", "atoms_as_element_x_y_z_spin": ["Rh 0.00 0.00 0.00 0.92", "C 0.04 1.89 -0.68 0.08", "C 1.66 -0.91 -0.67 0.08", "C -1.69 -0.97 -0.67 0.18", "C 0.01 -0.01 2.08 0.17"]}, "spin_on_all_atoms_by_element": {"HSE06": {"C": 0.75, "Rh": 0.92, "Si": 0.32}, "DD-PBE0": {"C": 0.79, "Rh": 0.86, "Si": 0.35}, "r²SCAN": {"C": 0.81, "Rh": 0.86, "Si": 0.34}, "PBEsol": {"C": 0.86, "Rh": 0.73, "Si": 0.41}, "PBEsol on the mesh": {"C": 0.86, "Rh": 0.73, "Si": 0.41}}, "isotopes": {"¹⁰³Rh": {"I": "1/2", "γ/2π_MHz/T": -1.348, "natural_abundance_percent": 100.0, "tests_on_radicals": {"with pure d spin": {"all_electron_a_in_HSE06_MHz": 95.3, "VASP's_error_percent": {"HSE06": 2, "r²SCAN": 7, "PBEsol": 1}}}}, "¹³C": {"I": "1/2", "γ/2π_MHz/T": 10.708, "natural_abundance_percent": 1.07, "tests_on_radicals": {"with s-like spin": {"all_electron_a_in_HSE06_MHz": 288, "VASP's_error_percent": {"HSE06": 1, "r²SCAN": 9, "PBEsol": 5}}, "with pure p spin": {"all_electron_a_in_HSE06_MHz": 83.2, "VASP's_error_percent": {"HSE06": 5, "r²SCAN": 40, "PBEsol": 19}}, "VASP's_error_in_b_in_HSE06_percent": 3}}, "²⁹Si": {"I": "1/2", "γ/2π_MHz/T": -8.465, "natural_abundance_percent": 4.6832, "tests_on_radicals": {"with s-like spin": {"all_electron_a_in_HSE06_MHz": -416, "VASP's_error_percent": {"HSE06": 1, "r²SCAN": -5, "PBEsol": 2}}, "with pure p spin": {"all_electron_a_in_HSE06_MHz": -145, "VASP's_error_percent": {"HSE06": 3, "r²SCAN": -15, "PBEsol": 8}}, "VASP's_error_in_b_in_HSE06_percent": -1}}}, "about_the_shells": "No symmetry was imposed on the runs. The approximate point group has those of the crystal's operations that keep the nearby atoms within 0.07 Å (0.2 Å in a flexible network, if its bonds match), and the main spins and their couplings within 15%, in HSE06 or on a mesh if one was run. Spins and tensors are averaged over it, since the supercell and its k-point often have less symmetry than the defect. Where they split like nuclei by more than that, the group found is too low. A shell is the nuclei of one element that lie about as far from the defect's middle and whose principal values match within about 5% of the largest, by symmetry or by chance. Its values are their mean, and its place, neighbours and axis are those of one of them. Only the defect's own atoms, those with the most spin and the most strongly coupled are given, and none that lies nearly as close to the defect's image in the next cell. The values are for one frozen structure, whose spin can be gathered on fewer atoms than ESR finds. A real centre that hops or tunnels between like distortions shows their average, and one on another of the host's sites may differ.", "approximate_point_group": "Cs", "shells": [{"nucleus": "¹⁰³Rh", "count": 1, "role": "the defect's own and the one with the most spin in HSE06", "place_Å": "0.00 0.00 0.00", "neighbours": "4 C at 2.01 to 2.08 Å", "spin_on_each_atom": {"HSE06": 0.924, "DD-PBE0": 0.861, "r²SCAN": 0.857, "PBEsol": 0.73, "PBEsol on the mesh": 0.734}, "spin_in_its_sphere_in_HSE06": {"s": 0.002, "p": 0.083, "d": 0.706}, "isotropic_a_MHz": {"HSE06": 20.5, "DD-PBE0": 17.4, "r²SCAN": 22.9, "PBEsol": 7.7, "PBEsol on the mesh": 8.27}, "core's_part_of_a_in_HSE06_MHz": 7.8, "axial_b_MHz": {"HSE06": 9.65, "DD-PBE0": 9.29, "r²SCAN": 8.89, "PBEsol": 8.58, "PBEsol on the mesh": 7.73}, "principal_values_in_HSE06_MHz": [39.8, 18.9, 2.73]}, {"nucleus": "¹³C", "count": 1, "place_Å": "0.01 -0.01 2.08", "from_the_nearest_atom_with_the_most_spin_Å": 2.08, "neighbours": "3 Si at 1.83 Å and 1 Rh at 2.08 Å", "spin_on_each_atom": {"HSE06": 0.173, "DD-PBE0": 0.175, "r²SCAN": 0.182, "PBEsol": 0.176, "PBEsol on the mesh": 0.176}, "spin_in_its_sphere_in_HSE06": {"s": 0.007, "p": 0.074}, "isotropic_a_MHz": {"HSE06": 18.8, "DD-PBE0": 17.3, "r²SCAN": 23.3, "PBEsol": 15.0, "PBEsol on the mesh": 14.9}, "core's_part_of_a_in_HSE06_MHz": -7.63, "axial_b_MHz": {"HSE06": 6.67, "DD-PBE0": 6.77, "r²SCAN": 7.35, "PBEsol": 6.55, "PBEsol on the mesh": 6.65}, "principal_values_in_HSE06_MHz": [32.2, 13.3, 11.0], "axis_of_b_in_HSE06": "-0.01 0.00 1.00"}, {"nucleus": "¹³C", "count": 1, "place_Å": "-1.69 -0.97 -0.67", "from_the_nearest_atom_with_the_most_spin_Å": 2.06, "neighbours": "3 Si at 1.83 to 1.84 Å and 1 Rh at 2.06 Å", "spin_on_each_atom": {"HSE06": 0.184, "DD-PBE0": 0.187, "r²SCAN": 0.193, "PBEsol": 0.188, "PBEsol on the mesh": 0.186}, "spin_in_its_sphere_in_HSE06": {"s": 0.006, "p": 0.082}, "isotropic_a_MHz": {"HSE06": 12.1, "DD-PBE0": 10.2, "r²SCAN": 15.8, "PBEsol": 7.41, "PBEsol on the mesh": 7.95}, "core's_part_of_a_in_HSE06_MHz": -8.75, "axial_b_MHz": {"HSE06": 7.18, "DD-PBE0": 7.31, "r²SCAN": 7.91, "PBEsol": 7.16, "PBEsol on the mesh": 7.08}, "principal_values_in_HSE06_MHz": [26.5, 6.55, 3.34], "axis_of_b_in_HSE06": "0.82 0.48 0.31"}, {"nucleus": "²⁹Si", "count": 2, "place_Å": "3.10 0.01 0.02", "from_the_nearest_atom_with_the_most_spin_Å": 3.1, "neighbours": "4 C at 1.84 to 1.90 Å", "spin_on_each_atom": {"HSE06": 0.031, "DD-PBE0": 0.033, "r²SCAN": 0.031, "PBEsol": 0.036, "PBEsol on the mesh": 0.035}, "spin_in_its_sphere_in_HSE06": {"s": 0.002, "p": 0.002, "d": 0.008}, "isotropic_a_MHz": {"HSE06": -11.1, "DD-PBE0": -11.5, "r²SCAN": -11.8, "PBEsol": -12.7, "PBEsol on the mesh": -10.8}, "axial_b_MHz": {"HSE06": -0.59, "DD-PBE0": -0.58, "r²SCAN": -0.61, "PBEsol": -0.52, "PBEsol on the mesh": -0.54}, "principal_values_in_HSE06_MHz": [-12.2, -10.6, -10.3], "axis_of_b_in_HSE06": "0.40 0.77 0.50"}, {"nucleus": "¹³C", "count": 1, "place_Å": "-3.09 -1.79 -3.15", "from_the_nearest_atom_with_the_most_spin_Å": 4.76, "neighbours": "4 Si at 1.88 to 1.90 Å", "spin_on_each_atom": {"HSE06": 0.02, "DD-PBE0": 0.021, "r²SCAN": 0.022, "PBEsol": 0.024, "PBEsol on the mesh": 0.023}, "spin_in_its_sphere_in_HSE06": {"s": 0.003, "p": 0.01}, "isotropic_a_MHz": {"HSE06": 8.87, "DD-PBE0": 9.16, "r²SCAN": 9.99, "PBEsol": 9.68, "PBEsol on the mesh": 8.97}, "core's_part_of_a_in_HSE06_MHz": -0.79, "axial_b_MHz": {"HSE06": 0.98, "DD-PBE0": 1.03, "r²SCAN": 1.07, "PBEsol": 1.11, "PBEsol on the mesh": 1.14}, "principal_values_in_HSE06_MHz": [10.8, 7.93, 7.85], "axis_of_b_in_HSE06": "0.73 0.42 0.55"}, {"nucleus": "¹³C", "count": 2, "place_Å": "4.65 -0.89 -0.61", "from_the_nearest_atom_with_the_most_spin_Å": 4.77, "neighbours": "4 Si at 1.87 to 1.89 Å", "spin_on_each_atom": {"HSE06": 0.015, "DD-PBE0": 0.016, "r²SCAN": 0.017, "PBEsol": 0.019, "PBEsol on the mesh": 0.018}, "spin_in_its_sphere_in_HSE06": {"s": 0.003, "p": 0.007}, "isotropic_a_MHz": {"HSE06": 8.47, "DD-PBE0": 9.08, "r²SCAN": 9.99, "PBEsol": 10.7, "PBEsol on the mesh": 10.9}, "core's_part_of_a_in_HSE06_MHz": -0.57, "axial_b_MHz": {"HSE06": 0.78, "DD-PBE0": 0.81, "r²SCAN": 0.83, "PBEsol": 0.86, "PBEsol on the mesh": 0.83}, "principal_values_in_HSE06_MHz": [10.0, 7.7, 7.69], "axis_of_b_in_HSE06": "0.96 -0.21 -0.16"}, {"nucleus": "²⁹Si", "count": 2, "place_Å": "1.55 -0.88 -2.52", "from_the_nearest_atom_with_the_most_spin_Å": 3.08, "neighbours": "4 C at 1.85 to 1.89 Å", "spin_on_each_atom": {"HSE06": 0.029, "DD-PBE0": 0.031, "r²SCAN": 0.029, "PBEsol": 0.034, "PBEsol on the mesh": 0.033}, "spin_in_its_sphere_in_HSE06": {"s": 0.002, "p": 0.002, "d": 0.007}, "isotropic_a_MHz": {"HSE06": -8.5, "DD-PBE0": -8.75, "r²SCAN": -9.1, "PBEsol": -9.6, "PBEsol on the mesh": -8.73}, "axial_b_MHz": {"HSE06": -0.45, "DD-PBE0": -0.43, "r²SCAN": -0.46, "PBEsol": -0.38, "PBEsol on the mesh": -0.36}, "principal_values_in_HSE06_MHz": [-9.39, -8.21, -7.89], "axis_of_b_in_HSE06": "0.44 -0.22 0.87"}, {"nucleus": "¹³C", "count": 4, "place_Å": "-4.65 -0.89 -0.62", "from_the_nearest_atom_with_the_most_spin_Å": 4.77, "neighbours": "4 Si at 1.87 to 1.89 Å", "spin_on_each_atom": {"HSE06": 0.016, "DD-PBE0": 0.017, "r²SCAN": 0.017, "PBEsol": 0.019, "PBEsol on the mesh": 0.018}, "spin_in_its_sphere_in_HSE06": {"s": 0.002, "p": 0.008}, "isotropic_a_MHz": {"HSE06": 7.12, "DD-PBE0": 7.36, "r²SCAN": 8.17, "PBEsol": 7.86, "PBEsol on the mesh": 7.77}, "core's_part_of_a_in_HSE06_MHz": -0.66, "axial_b_MHz": {"HSE06": 0.85, "DD-PBE0": 0.89, "r²SCAN": 0.92, "PBEsol": 0.97, "PBEsol on the mesh": 0.89}, "principal_values_in_HSE06_MHz": [8.81, 6.28, 6.26], "axis_of_b_in_HSE06": "0.93 0.29 0.22"}], "agreement_between_methods": {"about": "Each is against HSE06. The overlap is 1 − Σ|s − s′|/Σ(|s| + |s′|) over all atoms, and is 1 where their spins are the same. The counts and the mean are over the shells above that have a principal value of 5 MHz or more in HSE06, and the mean is of the changes' sizes, in the principal value whose axis lies nearest to that of HSE06's largest.", "DD-PBE0": {"overlap_of_the_atoms'_spins": 0.97, "shells_with_the_same_sign_of_a": "8 of 8", "same_strongest_shell": true, "mean_change_in_the_largest_principal_value_percent": 5}, "r²SCAN": {"overlap_of_the_atoms'_spins": 0.96, "shells_with_the_same_sign_of_a": "8 of 8", "same_strongest_shell": true, "mean_change_in_the_largest_principal_value_percent": 12}, "PBEsol": {"overlap_of_the_atoms'_spins": 0.9, "shells_with_the_same_sign_of_a": "8 of 8", "same_strongest_shell": false, "mean_change_in_the_largest_principal_value_percent": 17}}, "host_crystal": {"space_group": "P6_3mc", "primitive_cell_Å": ["3.0779 0.0000 0.0000", "-1.5390 2.6655 0.0000", "0.0000 0.0000 10.0772"], "supercell_matrix": [[0, 4, 0], [2, -1, -1], [-5, -2, 0]], "nearest_image_Å": 12.3}, "run_times": ["a rough start in PBEsol or PBEsol+U, an HSE06 relaxation, and the couplings in HSE06 and then in the three other methods, and in PBEsol on a mesh, in VASP (160 atoms): 3,551 s on 16 vCPUs (AMD EPYC).", "a rough start in PBEsol or PBEsol+U and an HSE06 relaxation of the other state, in VASP (160 atoms): 8,192 s on 16 vCPUs (AMD EPYC)."]}